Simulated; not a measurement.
{"material": "amorphous Lu₂Zr₂O₇ on SiGe", "family": "amorphous insulators on silicon, germanium and other cubic channels", "design": {"channel": "SiGe", "host": "Lu", "guest": "Zr", "share": 0.5, "nitrogen": 0}, "what": "one periodic stack of amorphous Lu₂Zr₂O₇ and SiGe(001), with two interfaces", "formula": "Lu20Zr20Ge44O86Si44", "method": "A stack is periodic, with two abrupt interfaces on SiGe(001), and has no native oxide, interlayer, hydrogen or fixed charge. The insulator has just enough extra anions to take the electrons of the faces' cut bonds. The channel is an unstrained, ordered cell of eight atoms, and not a random alloy. The insulator was melted and quenched between the faces by the learned potential PET-MAD, with every mass set to 25 u, under restraints that keep the channel whole, its back bonds free of anions, the anions apart and the film unpolarised. Then r²SCAN relaxed it for up to about eight steps at one k-point, with the channel's inner planes held, and lined up the two sides by the potentials at their atoms. The insulator's edges are medians over 6 cells of the glass alone, which PET-MAD quenched and r²SCAN relaxed. They are from PBE0 with 1/ε∞ of exact exchange, in one snapshot of PET-MAD's zero-point and 300 K vibrations. The channel's edges are HSE06's at r²SCAN's lattice, with the valence edge raised as spin–orbit coupling raises r²SCAN's. The code is our DFT code, but for the channel's lattice and spin–orbit shift and the glass's ε∞, which are VASP's.", "check_against_measurements": {"summary": "This method failed its check, against internal photoemission from one group on 12 channels and photoemission from seven groups on silicon. Between channels, a change in the insulator's conduction edge over the channel's valence edge was 0.68 eV off (root mean square), where 0.5 was allowed and predicting no change gives 0.70. A change of insulator was 0.69 eV off for electrons, against 0.64, and 0.87 for holes, against 0.92. Without silica, both were about twice as far off as predicting no change. Against internal photoemission, the conduction edges of insulators other than silica lay 0.5 eV too low on silicon, on average, and 0.5 eV too high on germanium. Barriers for holes were 0.7 eV too high on average, and Al₂O₃'s and HfO₂'s on silicon 0.9 to 2.3 eV too high. Nine of the alloy channels weren't compared, SiGe among them. The channel's gap, which the barrier for electrons subtracts, is unchecked, as are the density, the permittivity and the bonds.", "properties": {}}, "caveats": ["The potential feels no long-range field, and it sets where the ions near the interface end up, and so the interface's dipole. Melting eight pairs again in r²SCAN moved their mean barriers by up to 0.7 eV, and the standard errors leave that out.", "A stack has a gap if r²SCAN gives it over 0.3 eV at its one k-point. The others are averaged in, and the mean is unsound if they are the majority.", "By our own rule, a cell is partly crystallised if its cations' strongest Bragg peak is over half a perfect crystal's. Glassy ones have 0.15 to 0.4 of it, and some lie between.", "The hybrid's gaps of these glasses can miss those of real films by about 2 eV either way. Silica's is 9.9 eV against a measured 8.9 (Afanas'ev and Stesmans, 2000)."], "this_stack": {"electron_barrier_ev": 1.975, "hole_barrier_ev": 2.993, "r2scan_gap_at_one_k_point_ev": 1.093}, "mean_of_all_stacks": {"electron_barrier_ev": 2.185, "hole_barrier_ev": 2.782, "percent_with_a_gap": 100.0}, "partly_crystallised": false, "strongest_bragg_peak_of_the_cations": 0.252, "mean_atom_of_the_channel_faces": {"bonds_to_insulator_anions": 2.0, "bonds_to_insulator_cations": 0.0, "bonds_along_the_face": 0.0, "share_with_under_four_bonds": 0.0}, "largest_force_left_ev_angstrom": 0.181, "quench_ps": 13.8, "structure_from_learned_potential": {"lattice_angstrom": [[11.106, 0.0, 0.0], [0.0, 11.106, 0.0], [0.0, 0.0, 29.677]], "sites_fractional": [["Si", 0.0058, 0.0195, 0.4719], ["Ge", 0.2209, 0.2181, 0.4692], ["Si", 0.9704, 0.476, 0.4718], ["Ge", 0.256, 0.7801, 0.4719], ["Si", 0.476, 0.9729, 0.4653], ["Ge", 0.7378, 0.2821, 0.4709], ["Si", 0.5185, 0.5182, 0.4635], ["Ge", 0.7299, 0.726, 0.4672], ["Si", 0.1131, 0.3725, 0.4254], ["Ge", 0.3704, 0.1155, 0.4205], ["Si", 0.115, 0.8855, 0.4224], ["Ge", 0.3695, 0.6301, 0.4244], ["Si", 0.6148, 0.3821, 0.4158], ["Ge", 0.8625, 0.1264, 0.4267], ["Si", 0.6135, 0.8668, 0.4204], ["Ge", 0.8812, 0.6211, 0.4217], ["Si", 0.9963, 0.2458, 0.3771], ["Ge", 0.2428, 0.9978, 0.3729], ["Si", 0.0028, 0.7505, 0.3759], ["Ge", 0.2424, 0.4981, 0.3779], ["Si", 0.4969, 0.2452, 0.3746], ["Ge", 0.7428, 0.9982, 0.3768], ["Si", 0.4966, 0.744, 0.3739], ["Ge", 0.7497, 0.5025, 0.3728], ["Si", 0.1223, 0.125, 0.3275], ["Ge", 0.3778, 0.375, 0.3275], ["Si", 0.1223, 0.625, 0.3275], ["Ge", 0.3778, 0.875, 0.3275], ["Si", 0.6223, 0.125, 0.3275], ["Ge", 0.8778, 0.375, 0.3275], ["Si", 0.6223, 0.625, 0.3275], ["Ge", 0.8778, 0.875, 0.3275], ["Si", 0.0027, 0.0, 0.2807], ["Ge", 0.2472, 0.25, 0.2807], ["Si", 0.0027, 0.5, 0.2807], ["Ge", 0.2472, 0.75, 0.2807], ["Si", 0.5027, 0.0, 0.2807], ["Ge", 0.7472, 0.25, 0.2807], ["Si", 0.5027, 0.5, 0.2807], ["Ge", 0.7472, 0.75, 0.2807], ["Si", 0.1223, 0.375, 0.2339], ["Ge", 0.3778, 0.125, 0.2339], ["Si", 0.1223, 0.875, 0.2339], ["Ge", 0.3778, 0.625, 0.2339], ["Si", 0.6223, 0.375, 0.2339], ["Ge", 0.8778, 0.125, 0.2339], ["Si", 0.6223, 0.875, 0.2339], ["Ge", 0.8778, 0.625, 0.2339], ["Si", 0.0027, 0.25, 0.1871], ["Ge", 0.2472, 0.0, 0.1871], ["Si", 0.0027, 0.75, 0.1871], ["Ge", 0.2472, 0.5, 0.1871], ["Si", 0.5027, 0.25, 0.1871], ["Ge", 0.7472, 0.0, 0.1871], ["Si", 0.5027, 0.75, 0.1871], ["Ge", 0.7472, 0.5, 0.1871], ["Si", 0.1223, 0.125, 0.1403], ["Ge", 0.3778, 0.375, 0.1403], ["Si", 0.1223, 0.625, 0.1403], ["Ge", 0.3778, 0.875, 0.1403], ["Si", 0.6223, 0.125, 0.1403], ["Ge", 0.8778, 0.375, 0.1403], ["Si", 0.6223, 0.625, 0.1403], ["Ge", 0.8778, 0.875, 0.1403], ["Si", 0.005, 0.0017, 0.0916], ["Ge", 0.2471, 0.249, 0.09], ["Si", 0.0121, 0.497, 0.0937], ["Ge", 0.2466, 0.7473, 0.0923], ["Si", 0.502, 0.0067, 0.0929], ["Ge", 0.7451, 0.2475, 0.0898], ["Si", 0.5111, 0.4962, 0.0938], ["Ge", 0.7491, 0.7464, 0.0939], ["Si", 0.1311, 0.3848, 0.0414], ["Ge", 0.3845, 0.1307, 0.042], ["Si", 0.1245, 0.8751, 0.0442], ["Ge", 0.3941, 0.6277, 0.0497], ["Si", 0.6232, 0.3789, 0.0411], ["Ge", 0.8811, 0.1243, 0.0421], ["Si", 0.6303, 0.8836, 0.0499], ["Ge", 0.8911, 0.6253, 0.0502], ["Si", 0.9826, 0.2781, 0.9997], ["Ge", 0.2796, 0.9718, 0.9967], ["Si", 0.9869, 0.7613, 0.0004], ["Ge", 0.2973, 0.4976, 0.9944], ["Si", 0.4877, 0.2706, 0.9918], ["Ge", 0.7705, 0.9678, 0.995], ["Si", 0.4997, 0.7728, 0.006], ["Ge", 0.7842, 0.4935, 0.9991], ["Zr", 0.7663, 0.2944, 0.6251], ["O", 0.2971, 0.2283, 0.6598], ["O", 0.1676, 0.4228, 0.8975], ["O", 0.684, 0.2792, 0.6896], ["Zr", 0.4895, 0.9093, 0.642], ["O", 0.3317, 0.8412, 0.6148], ["O", 0.7684, 0.2677, 0.8874], ["O", 0.2755, 0.3922, 0.8189], ["O", 0.8648, 0.7814, 0.8833], ["O", 0.674, 0.5901, 0.8743], ["O", 0.0315, 0.5269, 0.7701], ["Lu", 0.6097, 0.0957, 0.563], ["O", 0.5203, 0.0735, 0.8474], ["O", 0.4308, 0.9017, 0.7808], ["Zr", 0.3129, 0.0072, 0.7504], ["O", 0.0533, 0.6978, 0.9578], ["Lu", 0.3111, 0.7429, 0.8016], ["O", 0.0876, 0.1328, 0.4916], ["Lu", 0.335, 0.6726, 0.5805], ["O", 0.2852, 0.2218, 0.5231], ["O", 0.9083, 0.6297, 0.5858], ["O", 0.8937, 0.7065, 0.7259], ["O", 0.0789, 0.8851, 0.8805], ["Lu", 0.8062, 0.4431, 0.8806], ["O", 0.7551, 0.4805, 0.8028], ["Lu", 0.775, 0.0782, 0.7255], ["O", 0.4395, 0.0831, 0.6025], ["O", 0.1953, 0.7467, 0.5264], ["O", 0.6941, 0.7232, 0.7932], ["O", 0.7409, 0.001, 0.8465], ["Zr", 0.287, 0.4291, 0.6386], ["O", 0.7045, 0.461, 0.5996], ["Lu", 0.702, 0.6576, 0.5821], ["O", 0.4021, 0.1908, 0.7507], ["Zr", 0.2199, 0.9999, 0.874], ["Zr", 0.5511, 0.4072, 0.5639], ["O", 0.5551, 0.0477, 0.4996], ["O", 0.3229, 0.8514, 0.8644], ["O", 0.4704, 0.6666, 0.7709], ["Lu", 0.987, 0.7641, 0.5395], ["O", 0.101, 0.7594, 0.687], ["O", 0.1757, 0.6486, 0.8486], ["O", 0.8002, 0.1185, 0.589], ["Lu", 0.3059, 0.3603, 0.7465], ["O", 0.5223, 0.7623, 0.6825], ["O", 0.5145, 0.5953, 0.5748], ["Zr", 0.0384, 0.7152, 0.8906], ["O", 0.53, 0.4102, 0.7812], ["O", 0.1957, 0.8599, 0.7624], ["O", 0.3889, 0.3701, 0.9704], ["Lu", 0.4001, 0.2098, 0.8294], ["O", 0.9552, 0.5694, 0.8591], ["Lu", 0.6554, 0.1267, 0.899], ["O", 0.5578, 0.1909, 0.9568], ["O", 0.862, 0.3834, 0.4835], ["Zr", 0.3542, 0.4472, 0.8892], ["O", 0.43, 0.4111, 0.6909], ["Zr", 0.1114, 0.5785, 0.7128], ["Zr", 0.7133, 0.7332, 0.9149], ["Lu", 0.9906, 0.1684, 0.5793], ["O", 0.9987, 0.3411, 0.8449], ["O", 0.1364, 0.3121, 0.6061], ["O", 0.3931, 0.3515, 0.5913], ["O", 0.4248, 0.5974, 0.8575], ["Zr", 0.0146, 0.8768, 0.7403], ["O", 0.7127, 0.9679, 0.9402], ["Zr", 0.1146, 0.205, 0.6796], ["O", 0.8058, 0.2474, 0.7644], ["O", 0.1995, 0.5382, 0.5887], ["O", 0.8862, 0.3756, 0.9795], ["O", 0.5686, 0.7165, 0.962], ["Lu", 0.4151, 0.7412, 0.91], ["O", 0.7468, 0.7534, 0.6426], ["Lu", 0.6969, 0.7701, 0.7201], ["O", 0.9913, 0.8557, 0.6054], ["Zr", 0.098, 0.2508, 0.8955], ["O", 0.1498, 0.0761, 0.6041], ["O", 0.2375, 0.0004, 0.9416], ["O", 0.6734, 0.9434, 0.7561], ["O", 0.9425, 0.198, 0.655], ["O", 0.3905, 0.8498, 0.9803], ["O", 0.9616, 0.9479, 0.5157], ["Lu", 0.92, 0.9506, 0.8439], ["O", 0.8683, 0.8361, 0.9825], ["Lu", 0.9307, 0.7127, 0.6517], ["O", 0.8753, 0.928, 0.6915], ["O", 0.174, 0.409, 0.693], ["Lu", 0.8723, 0.6435, 0.7952], ["O", 0.6456, 0.0355, 0.6668], ["O", 0.6187, 0.9088, 0.5906], ["O", 0.2768, 0.5777, 0.7425], ["Lu", 0.1612, 0.9071, 0.6396], ["O", 0.9383, 0.0277, 0.7713], ["O", 0.3425, 0.6019, 0.651], ["Zr", 0.4589, 0.5962, 0.7072], ["O", 0.625, 0.6068, 0.4837], ["O", 0.011, 0.5358, 0.6557], ["Lu", 0.9789, 0.2083, 0.7926], ["Lu", 0.7869, 0.9469, 0.6267], ["O", 0.9759, 0.8045, 0.8011], ["O", 0.9095, 0.3411, 0.5815], ["Zr", 0.6832, 0.3871, 0.7485], ["Zr", 0.1121, 0.4837, 0.8311], ["O", 0.4784, 0.3368, 0.8757], ["O", 0.1208, 0.2411, 0.746], ["O", 0.7874, 0.7491, 0.5228], ["O", 0.2623, 0.1911, 0.8853], ["O", 0.781, 0.5668, 0.9457], ["Zr", 0.5828, 0.5798, 0.8145], ["O", 0.4045, 0.0103, 0.6883], ["O", 0.0465, 0.2123, 0.9577], ["O", 0.6454, 0.5561, 0.7185], ["O", 0.2653, 0.071, 0.8116], ["O", 0.3783, 0.8804, 0.4884], ["Zr", 0.5951, 0.9232, 0.8187], ["Zr", 0.2941, 0.1846, 0.5877], ["O", 0.5777, 0.8053, 0.875], ["O", 0.0416, 0.1068, 0.8561], ["O", 0.1396, 0.0229, 0.6987], ["O", 0.5973, 0.254, 0.6077], ["O", 0.4652, 0.4393, 0.504], ["Zr", 0.0244, 0.482, 0.5876], ["Lu", 0.4932, 0.1888, 0.6743], ["O", 0.0224, 0.5389, 0.5169], ["O", 0.3237, 0.5797, 0.942], ["O", 0.6615, 0.278, 0.5242]]}, "structure_after_r2scan": {"lattice_angstrom": [[11.106, 0.0, 0.0], [0.0, 11.106, 0.0], [0.0, 0.0, 29.677]], "sites_fractional": [["Si", 0.0035, 0.018, 0.471], ["Ge", 0.216, 0.2202, 0.4694], ["Si", 0.9695, 0.4789, 0.4706], ["Ge", 0.2566, 0.7816, 0.4723], ["Si", 0.4739, 0.9745, 0.465], ["Ge", 0.7404, 0.2841, 0.4706], ["Si", 0.5195, 0.5177, 0.4649], ["Ge", 0.7273, 0.7269, 0.4679], ["Si", 0.1122, 0.3738, 0.4255], ["Ge", 0.3682, 0.1196, 0.4214], ["Si", 0.1166, 0.886, 0.4226], ["Ge", 0.369, 0.6299, 0.4259], ["Si", 0.6153, 0.3829, 0.4165], ["Ge", 0.8592, 0.1258, 0.4271], ["Si", 0.6119, 0.8669, 0.4211], ["Ge", 0.8786, 0.6249, 0.4218], ["Si", 0.9955, 0.2451, 0.3771], ["Ge", 0.2445, 0.9988, 0.3726], ["Si", 0.0026, 0.7516, 0.3755], ["Ge", 0.2434, 0.4979, 0.3776], ["Si", 0.4968, 0.2468, 0.3745], ["Ge", 0.7416, 0.9966, 0.3763], ["Si", 0.496, 0.7433, 0.3742], ["Ge", 0.7495, 0.5023, 0.3727], ["Si", 0.1223, 0.125, 0.3275], ["Ge", 0.3778, 0.375, 0.3275], ["Si", 0.1223, 0.625, 0.3275], ["Ge", 0.3778, 0.875, 0.3275], ["Si", 0.6223, 0.125, 0.3275], ["Ge", 0.8778, 0.375, 0.3275], ["Si", 0.6223, 0.625, 0.3275], ["Ge", 0.8778, 0.875, 0.3275], ["Si", 0.0027, 0.0, 0.2807], ["Ge", 0.2472, 0.25, 0.2807], ["Si", 0.0027, 0.5, 0.2807], ["Ge", 0.2472, 0.75, 0.2807], ["Si", 0.5027, 0.0, 0.2807], ["Ge", 0.7472, 0.25, 0.2807], ["Si", 0.5027, 0.5, 0.2807], ["Ge", 0.7472, 0.75, 0.2807], ["Si", 0.1223, 0.375, 0.2339], ["Ge", 0.3778, 0.125, 0.2339], ["Si", 0.1223, 0.875, 0.2339], ["Ge", 0.3778, 0.625, 0.2339], ["Si", 0.6223, 0.375, 0.2339], ["Ge", 0.8778, 0.125, 0.2339], ["Si", 0.6223, 0.875, 0.2339], ["Ge", 0.8778, 0.625, 0.2339], ["Si", 0.0027, 0.25, 0.1871], ["Ge", 0.2472, 0.0, 0.1871], ["Si", 0.0027, 0.75, 0.1871], ["Ge", 0.2472, 0.5, 0.1871], ["Si", 0.5027, 0.25, 0.1871], ["Ge", 0.7472, 0.0, 0.1871], ["Si", 0.5027, 0.75, 0.1871], ["Ge", 0.7472, 0.5, 0.1871], ["Si", 0.1223, 0.125, 0.1403], ["Ge", 0.3778, 0.375, 0.1403], ["Si", 0.1223, 0.625, 0.1403], ["Ge", 0.3778, 0.875, 0.1403], ["Si", 0.6223, 0.125, 0.1403], ["Ge", 0.8778, 0.375, 0.1403], ["Si", 0.6223, 0.625, 0.1403], ["Ge", 0.8778, 0.875, 0.1403], ["Si", 0.0063, 0.0005, 0.092], ["Ge", 0.2489, 0.2477, 0.0905], ["Si", 0.0112, 0.4975, 0.0938], ["Ge", 0.2477, 0.7465, 0.0928], ["Si", 0.5024, 0.0058, 0.0934], ["Ge", 0.7469, 0.2467, 0.0904], ["Si", 0.511, 0.496, 0.0938], ["Ge", 0.7498, 0.7458, 0.0943], ["Si", 0.1333, 0.3844, 0.0423], ["Ge", 0.3856, 0.1285, 0.0418], ["Si", 0.1263, 0.8735, 0.0444], ["Ge", 0.3948, 0.6288, 0.0494], ["Si", 0.6247, 0.3774, 0.0417], ["Ge", 0.8847, 0.1246, 0.0429], ["Si", 0.6314, 0.8832, 0.0504], ["Ge", 0.8894, 0.6249, 0.0495], ["Si", 0.9874, 0.2775, 0.0007], ["Ge", 0.2798, 0.9702, 0.9971], ["Si", 0.9876, 0.7616, 0.0009], ["Ge", 0.3006, 0.4963, 0.9945], ["Si", 0.4898, 0.2701, 0.9933], ["Ge", 0.773, 0.9698, 0.9973], ["Si", 0.5017, 0.7731, 0.0062], ["Ge", 0.7843, 0.4896, 0.9992], ["Zr", 0.7759, 0.2866, 0.625], ["O", 0.2991, 0.2197, 0.659], ["O", 0.1669, 0.4233, 0.8956], ["O", 0.6845, 0.2738, 0.6897], ["Zr", 0.4899, 0.9054, 0.6404], ["O", 0.3298, 0.8376, 0.6151], ["O", 0.7786, 0.2641, 0.8883], ["O", 0.2757, 0.3909, 0.8175], ["O", 0.8652, 0.778, 0.885], ["O", 0.6705, 0.582, 0.8737], ["O", 0.0428, 0.5356, 0.7657], ["Lu", 0.6152, 0.0902, 0.5625], ["O", 0.5225, 0.0728, 0.8481], ["O", 0.4317, 0.9013, 0.7815], ["Zr", 0.3138, 0.0057, 0.7498], ["O", 0.0518, 0.6973, 0.9578], ["Lu", 0.3169, 0.7425, 0.8016], ["O", 0.0791, 0.1356, 0.4924], ["Lu", 0.3332, 0.6673, 0.5813], ["O", 0.2777, 0.2184, 0.5239], ["O", 0.9077, 0.6229, 0.5856], ["O", 0.8848, 0.7148, 0.7251], ["O", 0.08, 0.8814, 0.8811], ["Lu", 0.8092, 0.4395, 0.8774], ["O", 0.7564, 0.4771, 0.8017], ["Lu", 0.7791, 0.0765, 0.7238], ["O", 0.4431, 0.0773, 0.6017], ["O", 0.197, 0.744, 0.5269], ["O", 0.6973, 0.72, 0.7942], ["O", 0.742, 0.999, 0.8475], ["Zr", 0.2875, 0.4193, 0.6368], ["O", 0.7096, 0.4549, 0.5998], ["Lu", 0.7027, 0.6529, 0.5824], ["O", 0.4054, 0.186, 0.7511], ["Zr", 0.2187, 0.9988, 0.8743], ["Zr", 0.5556, 0.4003, 0.5653], ["O", 0.5546, 0.0468, 0.4997], ["O", 0.3232, 0.8511, 0.8647], ["O", 0.4788, 0.6696, 0.768], ["Lu", 0.9874, 0.7587, 0.5391], ["O", 0.1013, 0.7581, 0.6868], ["O", 0.1786, 0.6458, 0.8483], ["O", 0.8105, 0.112, 0.588], ["Lu", 0.3118, 0.3547, 0.7459], ["O", 0.5191, 0.7543, 0.6793], ["O", 0.5125, 0.5875, 0.5793], ["Zr", 0.0398, 0.7115, 0.8905], ["O", 0.5282, 0.4075, 0.7797], ["O", 0.1974, 0.8564, 0.7619], ["O", 0.3893, 0.3681, 0.973], ["Lu", 0.4009, 0.2065, 0.8296], ["O", 0.9571, 0.5685, 0.8567], ["Lu", 0.6588, 0.1273, 0.8996], ["O", 0.5589, 0.1953, 0.9565], ["O", 0.8633, 0.3852, 0.4842], ["Zr", 0.3522, 0.4515, 0.8862], ["O", 0.4323, 0.4074, 0.688], ["Zr", 0.1332, 0.5786, 0.7088], ["Zr", 0.7129, 0.7225, 0.9137], ["Lu", 0.995, 0.1594, 0.5701], ["O", 0.9997, 0.3418, 0.8426], ["O", 0.1397, 0.3078, 0.6072], ["O", 0.3976, 0.3391, 0.5913], ["O", 0.4259, 0.6015, 0.8552], ["Zr", 0.0149, 0.8746, 0.7404], ["O", 0.7185, 0.9799, 0.9426], ["Zr", 0.1118, 0.2043, 0.679], ["O", 0.8066, 0.2438, 0.7646], ["O", 0.2046, 0.5266, 0.585], ["O", 0.8871, 0.3721, 0.982], ["O", 0.5706, 0.7165, 0.9622], ["Lu", 0.4162, 0.7421, 0.9099], ["O", 0.7477, 0.7494, 0.6428], ["Lu", 0.6889, 0.7642, 0.7209], ["O", 0.9928, 0.847, 0.6049], ["Zr", 0.0968, 0.2518, 0.8949], ["O", 0.1446, 0.0727, 0.6028], ["O", 0.2382, 0.9994, 0.9419], ["O", 0.6763, 0.9409, 0.756], ["O", 0.9358, 0.2062, 0.6604], ["O", 0.3913, 0.8488, 0.9805], ["O", 0.9647, 0.9468, 0.5161], ["Lu", 0.9209, 0.9472, 0.8444], ["O", 0.8709, 0.8398, 0.9841], ["Lu", 0.9318, 0.7053, 0.6523], ["O", 0.8862, 0.9347, 0.6893], ["O", 0.18, 0.4016, 0.6929], ["Lu", 0.8755, 0.6404, 0.792], ["O", 0.65, 0.0302, 0.6656], ["O", 0.6209, 0.9032, 0.5898], ["O", 0.2889, 0.5702, 0.7442], ["Lu", 0.159, 0.9049, 0.6395], ["O", 0.939, 0.0235, 0.7719], ["O", 0.3191, 0.5983, 0.6547], ["Zr", 0.4573, 0.5915, 0.7059], ["O", 0.6239, 0.608, 0.4862], ["O", 0.0225, 0.5332, 0.6537], ["Lu", 0.9809, 0.2045, 0.7919], ["Lu", 0.7918, 0.9406, 0.6262], ["O", 0.9769, 0.801, 0.8012], ["O", 0.9172, 0.3327, 0.5803], ["Zr", 0.6833, 0.3818, 0.7476], ["Zr", 0.1135, 0.4839, 0.828], ["O", 0.476, 0.3394, 0.875], ["O", 0.1234, 0.237, 0.7458], ["O", 0.7888, 0.7485, 0.5232], ["O", 0.26, 0.1896, 0.885], ["O", 0.7819, 0.5595, 0.9449], ["Zr", 0.5844, 0.5767, 0.8126], ["O", 0.4112, 0.0048, 0.6887], ["O", 0.0505, 0.215, 0.9578], ["O", 0.6467, 0.5524, 0.7188], ["O", 0.2663, 0.0677, 0.8116], ["O", 0.3751, 0.8851, 0.4891], ["Zr", 0.5982, 0.9227, 0.8189], ["Zr", 0.2953, 0.1758, 0.5878], ["O", 0.5798, 0.8033, 0.8753], ["O", 0.0409, 0.105, 0.8562], ["O", 0.143, 0.0218, 0.6981], ["O", 0.605, 0.2465, 0.6078], ["O", 0.471, 0.4363, 0.5057], ["Zr", 0.0277, 0.4773, 0.586], ["Lu", 0.4968, 0.1841, 0.6729], ["O", 0.023, 0.5409, 0.5161], ["O", 0.3268, 0.5769, 0.9415], ["O", 0.6671, 0.2731, 0.5245]]}, "definitions": "The barrier for holes is the channel's valence edge less the insulator's, and that for electrons is the insulator's conduction edge less the channel's. By our own rule, the glass's valence edge passes over one filled level for every 20 anions, which in oxides usually puts it 0.2 to 0.7 eV under the highest, and with nitrogen can put it further. Its conduction edge passes over up to as many empty levels that are spread over fewer than ten atoms.", "run_times": ["r²SCAN and HSE06 on the channel's crystal in our DFT code (8 atoms): 40 s on 16 vCPUs (AMD EPYC).", "melt, quench and vibrations of the glass with PET-MAD, 6 runs (99 atoms): 1,345 to 3,132 s each on 4 vCPUs (AMD EPYC, Intel Xeon).", "r²SCAN relaxation of the glass in our DFT code, 6 runs (99 atoms): 239 to 642 s each on 16 vCPUs (AMD EPYC, Intel Xeon).", "levels of the glass in our DFT code, once with HSE06 and twice with dielectric-dependent PBE0, 6 runs (99 atoms): 578 to 1,385 s each on 16 vCPUs (AMD EPYC, Intel Xeon).", "melt and quench of the insulator on the channel with PET-MAD, 10 runs (214 atoms): 534 to 3,500 s each on 16 vCPUs (AMD EPYC, Intel Xeon).", "r²SCAN relaxation of the stack in our DFT code, 10 runs (214 atoms): 183 to 597 s each on 16 vCPUs (AMD EPYC, Intel Xeon)."]}